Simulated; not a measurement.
{"formula": "CsYTeSe", "space_group": "R3m", "property": "electric field gradients and quadrupole couplings", "method": {"name": "r²SCAN+rVV10", "program": "dft", "known_error": "In our tests on 74 crystals, 83 quadrupole couplings of various elements lay typically 10% from the measured ones, and within 25% four times in five, though small ones can be far off."}, "notes": ["The gradients are for atoms at rest. Vzz is the tensor's principal value of largest size. A coupling is the size of eQVzz/h, for the isotope's tabulated quadrupole moment Q (Stone, IAEA, INDC(NDS)-0833, 2021).", "Spin–orbit coupling is left out, which can move the gradients at and beside Te. In our tests it moved some heavy elements' by next to nothing, and Bi's in Bi₂Se₃ by over half.", "The remaining notes are on the crystal's structure and ground state.", "The gap in r²SCAN+rVV10 is typically 20 to 30% too narrow, by our tests.", "With spin–orbit coupling a gap in r²SCAN+rVV10 is usually too narrow, so it needn't be nearer the real one than the gap without."], "structure": {"cell": {"a": 4.331, "c": 26.116}, "sites": [["Cs", "3a", 0, 0, 0], ["Y", "3a", 0, 0, 0.1596], ["Te", "3a", 0, 0, 0.5617], ["Se", "3a", 0, 0, 0.769]], "relaxed_in": "r²SCAN+rVV10", "starting_structure": "a calculated one from the Alexandria database"}, "values": {"sites": {"Cs": {"Vzz_1e21_V_per_m2": -13.3, "asymmetry": 0.0, "Vzz_axis": "along c", "isotope": "133Cs", "quadrupole_coupling_size_MHz": 1.11, "highest_NQR_line_MHz": 0.237}, "Y": {"Vzz_1e21_V_per_m2": 1.03, "asymmetry": 0.0}, "Te": {"Vzz_1e21_V_per_m2": 1.67, "asymmetry": 0.0}, "Se": {"Vzz_1e21_V_per_m2": -0.85, "asymmetry": 0.0}}}, "ground_state": {"method": "r²SCAN+rVV10", "program": "dft", "energy_above_hull_meV_per_atom": 34, "magnetic_order": "none"}, "run_times": {"this_property": ["r²SCAN+rVV10 single point with electric field gradients (4 atoms, 338 k-points): 11 s on 4 vCPUs (Intel Xeon)."]}}